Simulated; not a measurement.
{"formula": "C13H22O5", "space_group": "P-1", "property": "relaxed structure and formation energy", "method": {"name": "r²SCAN+rVV10", "program": "dft", "known_error": "On molecular and organic crystals with hydrogen in our tests, none with a Hubbard U, it put 14 formation energies 0.1 eV per atom below their measured enthalpies, and made volumes 5% too small, on average. Its competing phases and elements may have used any of our builds. Put on one zero, their energies agreed within 0.13 meV per atom in nine of ten, but about one magnetic run in fifty ended in another state."}, "notes": ["DFT took every step of the relaxation. No distortion of lower symmetry was looked for, except any that an order of spins or orbitals brings, so the crystal may be unstable against one.", "The hull is built from a list of measured and predicted phases of these elements, in the same method. Most of those were relaxed by a learned potential and then loosely by DFT, which in a few left the potential's cell as it was.", "The formation energy leaves out zero-point energy, which matters with so much hydrogen.", "The cohesive energy is relative to free atoms, and not to free molecules.", "An organic compound can lie far above the hull and still keep, since its bonds change only over high barriers.", "The groups are judged by their atoms' distances, and leave out bonds to metals.", "A label such as C1 counts that element's sites, in the structure's order.", "The formation energy is relative to graphite, H₂ molecules and O₂ molecules.", "Our list of phases has no other structure of this formula, so none was compared.", "In a crystal of molecules, the gap in r²SCAN+rVV10 was typically 35 to 45% narrower than by G₀W₀ in our tests."], "structure": {"cell": {"a": 9.103, "b": 9.433, "c": 9.41, "alpha": 95.12, "beta": 116.69, "gamma": 114.44}, "sites": [["C", "2i", 0.0099, 0.1717, 0.0776], ["C", "2i", 0.0177, 0.336, 0.0864], ["C", "2i", 0.1641, 0.9264, 0.4641], ["C", "2i", 0.206, 0.4731, 0.2421], ["C", "2i", 0.2232, 0.2599, 0.3756], ["C", "2i", 0.2353, 0.4261, 0.3998], ["C", "2i", 0.2356, 0.8118, 0.5304], ["C", "2i", 0.3199, 0.1086, 0.5586], ["C", "2i", 0.2885, 0.4805, 0.8226], ["C", "2i", 0.3297, 0.8593, 0.7226], ["C", "2i", 0.3914, 0.7402, 0.7853], ["C", "2i", 0.4182, 0.1507, 0.749], ["C", "2i", 0.4956, 0.0375, 0.8064], ["H", "2i", -0.0025, 0.6406, 0.0297], ["H", "2i", 0.0469, 0.9063, 0.4825], ["H", "2i", 0.0512, 0.9557, 0.2458], ["H", "2i", 0.1021, 0.6704, 0.9076], ["H", "2i", 0.1211, 0.1741, 0.0585], ["H", "2i", 0.1288, 0.9317, 0.0231], ["H", "2i", 0.1242, 0.4158, 0.4231], ["H", "2i", 0.1156, 0.6842, 0.4659], ["H", "2i", 0.2101, 0.5912, 0.256], ["H", "2i", 0.1551, 0.3772, 0.7948], ["H", "2i", 0.2218, 0.8489, 0.7508], ["H", "2i", 0.3242, 0.4892, 0.2271], ["H", "2i", 0.3153, 0.1381, 0.7847], ["H", "2i", 0.332, 0.2621, 0.3515], ["H", "2i", 0.34, 0.8201, 0.4983], ["H", "2i", 0.374, 0.5182, 0.5124], ["H", "2i", 0.3461, 0.4392, 0.7595], ["H", "2i", 0.4247, 0.1353, 0.5214], ["H", "2i", 0.3923, 0.5364, 0.9583], ["H", "2i", 0.4011, 0.9504, 0.2286], ["H", "2i", 0.4277, 0.9279, 0.0561], ["H", "2i", 0.5331, 0.28, 0.8097], ["O", "2i", 0.039, 0.1365, 0.2314], ["O", "2i", 0.0967, 0.8819, 0.2891], ["O", "2i", 0.2436, 0.2159, 0.5173], ["O", "2i", 0.243, 0.6, 0.7593], ["O", "2i", 0.4471, 0.235, 0.1484]], "relaxed_in": "r²SCAN+rVV10", "before_relaxation": {"source": "a measured one from the Crystallography Open Database", "space_group": "P-1", "cell": {"a": 9.458, "b": 9.644, "c": 9.889, "alpha": 94.81, "beta": 117.76, "gamma": 114.16}, "sites": [["C", "2i", 0.0091, 0.1728, 0.0794], ["C", "2i", 0.0139, 0.3327, 0.0882], ["C", "2i", 0.155, 0.9274, 0.4575], ["C", "2i", 0.1944, 0.4658, 0.2391], ["C", "2i", 0.2143, 0.2562, 0.3656], ["C", "2i", 0.2257, 0.4187, 0.3895], ["C", "2i", 0.2316, 0.82, 0.525], ["C", "2i", 0.305, 0.1062, 0.5449], ["C", "2i", 0.3081, 0.5055, 0.819], ["C", "2i", 0.3216, 0.866, 0.7087], ["C", "2i", 0.3911, 0.7545, 0.7711], ["C", "2i", 0.3977, 0.15, 0.7273], ["C", "2i", 0.4796, 0.044, 0.7923], ["H", "2i", 0.0006, 0.6417, 0.0075], ["H", "2i", 0.0569, 0.9096, 0.4731], ["H", "2i", 0.0582, 0.9461, 0.2495], ["H", "2i", 0.0868, 0.6754, 0.9044], ["H", "2i", 0.1052, 0.1788, 0.0657], ["H", "2i", 0.1082, 0.9123, 0.0127], ["H", "2i", 0.1298, 0.4105, 0.4047], ["H", "2i", 0.1343, 0.7087, 0.4722], ["H", "2i", 0.1951, 0.566, 0.2508], ["H", "2i", 0.2015, 0.4153, 0.8047], ["H", "2i", 0.2297, 0.855, 0.731], ["H", "2i", 0.2945, 0.4802, 0.2278], ["H", "2i", 0.3081, 0.137, 0.7533], ["H", "2i", 0.312, 0.2632, 0.3538], ["H", "2i", 0.3238, 0.8331, 0.5025], ["H", "2i", 0.3435, 0.4992, 0.4847], ["H", "2i", 0.3485, 0.4687, 0.7582], ["H", "2i", 0.3952, 0.1273, 0.5178], ["H", "2i", 0.4064, 0.5546, 0.9321], ["H", "2i", 0.4302, 0.9433, 0.2328], ["H", "2i", 0.4608, 0.9262, 0.0919], ["H", "2i", 0.4947, 0.2614, 0.7789], ["O", "2i", 0.0369, 0.1355, 0.2251], ["O", "2i", 0.0796, 0.8764, 0.2881], ["O", "2i", 0.2289, 0.2106, 0.5008], ["O", "2i", 0.2588, 0.6207, 0.761], ["O", "2i", 0.4571, 0.2225, 0.1778]]}}, "values": {"formation_energy_eV_per_atom": -0.352, "energy_above_hull_meV_per_atom": 144, "cohesive_energy_eV_per_atom": 4.5, "band_gap_eV": 5.11, "gap_is_direct": false, "least_direct_gap_eV": 5.16, "density_g_per_cm3": 1.39, "volume_Å3_per_atom": 7.73, "magnetic_order": "none", "covalent_groups_of_non_metals_per_formula_unit": {"C13H22O5": 1}, "dimensions_of_bonding": 0, "is_polar": false, "nearest_neighbours_Å": {"H–O": 0.98, "C–H": 1.09, "C–O": 1.21}, "neighbours": {"C1": "2 H at 1.09 and 1.10 Å (109° apart), 1 O at 1.45 Å and 1 C at 1.51 Å (O–C–C 111°)", "C2, C4, C6, C7, C12 and C13": "2 H at 1.09 to 1.10 Å (106 to 108° apart) and 2 C at 1.51 to 1.53 Å (C–C–C 109 to 111°)", "C3 and C8": "1 H at 1.10 Å, 1 O at 1.42 to 1.44 Å and 2 C at 1.52 to 1.53 Å", "C5": "1 H at 1.10 Å, 2 O at 1.39 and 1.44 Å and 1 C at 1.51 Å", "C9": "3 H at 1.09 Å and 1 O at 1.44 Å", "C10": "1 H at 1.10 Å and 3 C (1 at 1.51, 1 at 1.52 and 1 at 1.53 Å)", "C11": "2 O at 1.21 and 1.34 Å (123° apart) and 1 C at 1.51 Å", "H1, H2, H4, H5, H6, H7, H8, H9, H10, H11, H12, H13, H14, H15, H16, H17, H18, H19, H20, H21 and H22": "1 C at 1.09 to 1.10 Å", "H3": "1 O at 0.98 Å, facing 1 O at 1.77 Å (O–H···O 161°)", "O1, O3 and O4": "2 C at 1.34 to 1.45 Å (112 to 118° apart)", "O2": "1 H at 0.98 Å and 1 C at 1.42 Å", "O5": "1 C at 1.21 Å"}, "lowest_mixture_of_other_formulas": [{"formula": "CH4", "space_group": "I-43m", "share_of_atoms": 0.375, "formation_energy_eV_per_atom": -0.258, "structure_is_from": "the Materials Project"}, {"formula": "H2O", "space_group": "R-3", "share_of_atoms": 0.375, "formation_energy_eV_per_atom": -1.067, "structure_is_from": "the Materials Project"}, {"formula": "C", "share_of_atoms": 0.25}], "energy_above_that_mixture_meV_per_atom": 144}, "measured": ["Measured at 293 K: a = 9.458 Å, b = 9.644 Å, c = 9.889 Å, α = 94.81°, β = 117.76° and γ = 114.16° (Acta Crystallographica C, 1996; COD 2004632). The relaxed volume is 9.7% smaller. In the measured cell, the relaxed fractional coordinates put the farthest atom 0.40 Å from its measured place."], "notes_on_the_results": {"notes": ["Its volume ends 10% smaller than in the measured structure from which it began. The calculation leaves out thermal and zero-point expansion.", "The strongest bonds, judged by their lengths, form separate C₁₃H₂₂O₅ groups, and the shortest contact between those is H–H at 2.10 Å. Between atoms other than H it is C–O at 3.06 Å.", "No moments survive from a start with parallel spins.", "The band gap is indirect, from the zone-boundary point k = (0, 0, 0.5) to the zone-boundary point k = (0.5, 0, −0.5). The least direct gap lies at the zone-boundary point k = (0, 0.5, −0.5). Here k is in the reciprocal axes of the conventional cell."]}, "run_times": {"relaxation_and_ground_state": ["The learned potential PET-MAD, first guess at the structure, which DFT may not use (80 atoms): 79 s on 4 vCPUs (AMD EPYC).", "r²SCAN+rVV10 single point, 2 runs (80 atoms, 3×3×3 k-mesh, spin-polarised): 18 to 38 s each on 16 vCPUs.", "r²SCAN+rVV10 relaxation, 6 runs (80 atoms): from 10 s (3×3×3 k-mesh, 2 steps) to 62 s (3×3×3 k-mesh, 10 steps) on 16 vCPUs, summing to 3.3 min.", "r²SCAN+rVV10 single point with band energies, 2 runs (80 atoms, 3×3×3 k-mesh): 23 s (bands at 96 k-points) and 23 s (bands at 67 k-points) on 16 vCPUs (AMD EPYC).", "Together these used 85 vCPU-minutes."]}}